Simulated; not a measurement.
{"formula": "K4Eu2UGe4O16", "space_group": "P-1", "property": "Bader charges", "method": {"name": "r²SCAN, with Bader's analysis of the density", "program": "our DFT code", "known_error": "In our tests on over 100 crystals, our DFT code's and VASP's mean charges of an element differed by 0.01 e in the median, and by about 0.3 e at most, in perchlorates, where our DFT code's match a calculation with all the electrons."}, "notes": ["Sites are numbered by element in the order of the structure's list, and are given only where an element's atoms differ by 0.05 e or more.", "A Bader charge is not an oxidation state: in a salt it's usually smaller, and in an alloy it also counts how the atoms share the space.", "Our own script averages the atoms' charges, and gives any maximum of the density on a bond between two like atoms of a non-metal or metalloid to those atoms.", "The values leave out spin–orbit coupling.", "The remaining notes are on the crystal's structure and ground state.", "r²SCAN puts Eu's filled 4f levels too high, which narrows the gap of a compound of divalent Eu or closes it, and its volume can be 5% too small. It also binds trivalent Eu too weakly, by about 0.6 eV for each Eu atom beyond its usual error, in our test against measurement.", "Beside the open 4f shell of trivalent Ce, Eu or Yb, the gap in r²SCAN usually opens at the 4f levels, and was 4 to 8 times too narrow in our tests on five oxides.", "r²SCAN can choose the wrong magnetic order, or give one to a crystal that really has none."], "caution": "The crystal's structure or ground state is in some doubt; see the notes after the results.", "values": {"mean_charges_e": {"K": 0.87, "Eu": 2.17, "U": 3.04, "Ge": 2.43, "O": -1.29}, "charges_of_unlike_sites_e": {"O1": -1.34, "O2": -1.28, "O3": -1.06, "O4": -1.34, "O5": -1.33, "O6": -1.27, "O7": -1.33, "O8": -1.35}, "mean_basin_volumes_Å3": {"K": 20.8, "Eu": 15.4, "U": 14.7, "Ge": 8.4, "O": 17.4}}, "structure": {"cell": {"a": 6.982, "b": 6.979, "c": 9.936, "alpha": 94.41, "beta": 98.78, "gamma": 110.88}, "sites": [["K", "2i", 0.3325, 0.6917, 0.0348], ["K", "2i", 0.4609, 0.7425, 0.3984], ["Eu", "2i", 0.0216, 0.7724, 0.5997], ["U", "1a", 0, 0, 0], ["Ge", "2i", 0.1245, 0.33, 0.7353], ["Ge", "2i", 0.4645, 0.2605, 0.2639], ["O", "2i", 0.0237, 0.5657, 0.3699], ["O", "2i", 0.0425, 0.2773, 0.8908], ["O", "2i", 0.0697, 0.8604, 0.8585], ["O", "2i", 0.1187, 0.1267, 0.6201], ["O", "2i", 0.3106, 0.3148, 0.3697], ["O", "2i", 0.3314, 0.1096, 0.1032], ["O", "2i", 0.3731, 0.8465, 0.649], ["O", "2i", 0.3928, 0.498, 0.7931]], "relaxed_in": "r²SCAN", "starting_structure": "a measured one from the Crystallography Open Database"}, "ground_state": {"method": "r²SCAN", "program": "our DFT code", "energy_above_hull_meV_per_atom": 0, "magnetic_order": "ferromagnetic", "kind_of_order_is_decided_in_this_method": false}, "notes_on_the_results": {"notes": ["The remaining notes are on the crystal's structure and ground state.", "Its Eu has a moment of about 6 μB, which marks it as trivalent, or nearly so. The real trivalent ion has no moment in its ground state, since its orbital moment, which is left out here, cancels its spin. r²SCAN also puts its one empty majority-spin 4f level at or just above the Fermi level, which closes any real gap or makes it far too narrow.", "The magnetic order is undecided, since the lowest states are too close to rank with confidence."]}, "run_times": {"this_property": ["Our DFT code, r²SCAN single point with Bader charges (27 atoms, 112 k-points, spin-polarised): 4.4 min on 16 vCPUs (AMD EPYC)."]}}